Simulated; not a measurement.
{"formula": "Y3AlSe2", "space_group": "Immm", "property": "plasma frequency and Fermi velocity", "method": {"name": "r²SCAN+rVV10", "program": "The DFT code and BoltzTraP2 26.3.1", "known_error": "In our tests on 28 metals, its plasma frequencies missed the measured ones by 13% in the median and were mostly too high, most of all in the magnets Fe and FeSn, at 1.7 and 2.6 times the measured."}, "notes": ["BoltzTraP2 interpolated the bands from 249 irreducible k-points. The sums over the Fermi surface are at 300 K, without spin–orbit coupling. The plasma frequency is Drude's, unscreened. All electrons are taken to have one mean free path λ, which isn't calculated. Correlations that make electrons heavier are left out."], "structure": {"cell": {"a": 3.971, "b": 5.851, "c": 12.83}, "sites": [["Y", "2a", 0, 0, 0], ["Y", "4i", 0, 0, 0.3301], ["Al", "2d", 0.5, 0, 0.5], ["Se", "4j", 0.5, 0, 0.1673]], "relaxed_in": "r²SCAN+rVV10", "starting_structure": "a calculated one from the Alexandria database"}, "values": {"plasma_frequency_eV": 2.79, "rms_fermi_velocity_1e5_m_per_s": 6.1, "resistivity_times_mean_free_path_1e-16_ohm_m2": 39.0, "lowest_plasma_frequency_eV": 2.53, "highest_plasma_frequency_eV": 2.97, "resistivity_times_mean_free_path_along_best_axis_1e-16_ohm_m2": 33.4, "resistivity_times_mean_free_path_along_worst_axis_1e-16_ohm_m2": 47.8}, "ground_state": {"method": "r²SCAN+rVV10", "program": "dft", "energy_above_hull_meV_per_atom": 45, "magnetic_order": "none"}, "notes_on_the_results": {"notes": ["The plasma frequency is 2.97 eV along b, 2.85 along a and 2.53 along c, with a root mean square of 2.79. On their own k-mesh, these sums have 0.20 states per eV and atom at the Fermi level.", "The resistivity times λ is 33.4 × 10⁻¹⁶ Ω m² along b, 38.3 along a and 47.8 along c, with a harmonic mean of 39.0."]}, "run_times": {"this_property": ["r²SCAN+rVV10 single point with band energies (6 atoms, 320 k-points, bands at 93 k-points): 15 s on 4 vCPUs (AMD EPYC).", "r²SCAN+rVV10 single point with band energies, 2 runs (6 atoms, 320 k-points): 8 s (bands at 249 k-points) and 10 s (bands at 320 k-points) on 16 vCPUs (AMD EPYC).", "BoltzTraP2, band interpolation and Boltzmann transport, 2 runs (6 atoms, 5 bands): 4 s (249 irreducible k-points) and 5 s (93 irreducible k-points) on 4 vCPUs (Intel Xeon).", "Together these used 6.4 vCPU-minutes."]}}